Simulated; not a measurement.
{"formula": "BaCaCu2P2", "space_group": "P-3m1", "property": "band gap", "method": {"name": "HSE06, without phonons or spin–orbit coupling", "program": "dft", "known_error": "In our tests HSE06 closed several narrow gaps, of up to 0.3 eV, and an optical one of 0.75 eV. A zero can also be false where the real crystal has a lower symmetry."}, "values": {"band_gap_eV": 0.0}, "structure": {"cell": {"a": 4.097, "c": 8.537}, "sites": [["Ba", "1a", 0, 0, 0], ["Ca", "1b", 0, 0, 0.5], ["Cu", "2d", "1/3", "2/3", 0.2768], ["P", "2d", "1/3", "2/3", 0.7261]], "relaxed_in": "r²SCAN", "starting_structure": "a calculated one from the Open Quantum Materials Database"}, "ground_state": {"method": "r²SCAN", "program": "dft", "energy_above_hull_meV_per_atom": 5, "band_gap_eV": 0.0, "magnetic_order": "none"}, "notes_on_the_results": {"notes": ["The valence and conduction bands overlap, by at least 0.04 eV."]}, "run_times": {"this_property": ["HSE06 single point with band energies (6 atoms, 196 k-points, bands at 3 k-points): 35 s on 16 vCPUs (AMD EPYC)."]}}